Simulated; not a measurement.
{"material": "amorphous SiO₂/largely crystalline HfO₂ with an oxide layer of 75% Ba and 25% Eu", "family": "dipole layers between amorphous silica and largely crystalline hafnia", "design": {"dopant": "Eu", "codopant": "Ba", "share": 75}, "added_cations_1e14_per_cm2": {"Ba": 5.44, "Eu": 1.81}, "method": "Learned potentials made this structure. NEP89 quenched the two films, and PET-MAD relaxed them, and then, with every mass set to 25 u, melted the middle of the stack at 5000 K, held it at 3200 K for 4.5 ps, cooled it to 1400 K in 9 ps and then to 100 K, and relaxed it. r²SCAN in VASP at 420 eV (PAW, Γ point, dipole correction) then relaxed it for up to 12 steps, towards 0.12 eV/Å. Atoms tagged 0 stayed where the potentials put them, and those tagged 2 moved as one body. A threshold shift is the vacuum step of a blank, which is the same stack with a layer of HfO₂, less this stack's. The learned potential is poor for open 4f shells, so it melted Y in place of Eu, and only the DFT relaxation tells the two apart. There Eu is trivalent, with its 4f electrons held in the core, so their levels are left out of the gap. Our DFT code has no PAW file of Eu, Gd or Yb with 4f in the core, so VASP calculated these cells. The undoped ones are our DFT code's.", "check_against_measurements": "This method missed its check: for six elements, differences between mean shifts were 0.32 V off, where 0.25 was allowed and predicting no change gives 0.44. That supports a large change's direction, and not its size. The other quantities are unchecked. No measured shift was compared for Ba. No measured shift was compared for Eu.", "limits": "There is no silicon channel, gate metal or fixed charge, and the layer was put at the interface by hand. The potentials have no explicit long-range electrostatics. PET-MAD's energies favour large dipoles more than r²SCAN's do, so it probably exaggerates differences between layers. The slab's free faces can set its gap. The melt's height is fixed by an assumed volume for each oxide, which the added thickness mostly repeats.", "note": "This is one small glass. Its step scatters from glass to glass by 0.6 to 1.2 V, depending on the layer, so only the mean of many is a prediction. A state's shares are of its weight inside VASP's PAW spheres, and another division would give other shares.", "zero_of_the_shifts": "The blank only adds HfO₂ to HfO₂, which should shift nothing, yet its vacuum step lies 0.26 ± 0.05 V from that of the stack with no layer, for an unknown cause. So the zero of these shifts is unsure by about that much, and those from the blank were mostly more negative than the measured ones.", "threshold_shift_of_all_cells_V": {"mean": -1.198, "standard_error": 0.086, "cells": 127, "mean_from_the_stack_with_no_layer": -0.934}, "r2SCAN": {"vacuum_step_hafnia_less_silica_eV": -0.333, "slab_gap_eV": 4.015, "highest_filled_state_shares": {"O": 0.86, "Si": 0.0, "Hf": 0.03, "Ba": 0.07, "Eu": 0.04}, "lowest_empty_state_shares": {"O": 0.52, "Si": 0.33, "Hf": 0.04, "Ba": 0.08, "Eu": 0.04}, "threshold_shift_V": -1.252, "largest_force_left_eV_per_angstrom": 0.353, "dopants": {"Ba": {"effective_coordination_number": 5.12, "oxygen_bond_angstrom": 2.661, "share_of_its_oxygens_on_Si": 0.68, "share_of_its_oxygens_on_Hf": 0.46}, "Eu": {"effective_coordination_number": 5.17, "oxygen_bond_angstrom": 2.309, "share_of_its_oxygens_on_Si": 0.36, "share_of_its_oxygens_on_Hf": 0.55}}, "Si_O_Si_bridges": 41, "oxygens_on_one_Si": 14, "O_O_bonds": 0}, "structure_from_the_learned_potentials": {"cell_angstrom": [10.5, 10.5, 30.0], "elements": "O O Si O O O O Si O O O Si O O O Si O Si Si O O O O O O O Si O Si Si O O O Si O O Si O Si O Si O O O O Si O O Si O Si O O O O Si O O Si O O Si Si O O Si Si O Si Si O O O Hf O Hf O Hf Hf Hf Hf Hf O O O O O Hf O O O O O O O Hf O Hf O Hf O Hf O O Hf O Hf O Hf O O O Hf O O O O Hf O O O O O Hf O Hf Hf O O O Hf O Hf O O O O Hf O Hf O O O O Ba O Ba O O Eu O O Ba O O Ba Ba Ba O O Eu", "tags": "01110110011110011111010011011001010100000110011000001100011110110000110111122212122222121112121122212221112212111122212212121121121111112222212111111111111111111", "positions_angstrom": [[8.967, 6.445, 8.474], [10.34, 0.134, 11.061], [9.714, 9.154, 11.518], [4.627, 6.84, 10.056], [9.405, 0.626, 8.36], [10.448, 8.123, 12.417], [9.618, 4.777, 10.694], [9.169, 3.607, 6.606], [5.308, 5.463, 5.647], [1.523, 2.407, 14.877], [7.949, 0.856, 10.202], [7.108, 6.386, 11.831], [3.239, 5.973, 12.321], [7.286, 8.563, 8.238], [1.901, 3.538, 7.887], [0.119, 3.526, 11.123], [5.949, 0.147, 11.58], [2.091, 4.404, 9.235], [9.53, 0.954, 9.889], [2.643, 9.719, 10.031], [4.008, 9.13, 7.727], [3.703, 4.597, 9.352], [6.119, 5.39, 8.079], [0.86, 5.498, 9.148], [5.407, 2.685, 11.154], [5.939, 3.416, 13.725], [3.455, 10.267, 8.723], [9.278, 5.434, 16.104], [2.779, 9.959, 11.661], [6.698, 5.622, 6.528], [3.082, 10.198, 5.565], [10.163, 2.379, 10.12], [2.336, 0.606, 7.899], [7.489, 0.592, 11.705], [7.866, 4.524, 6.18], [3.575, 0.933, 11.679], [9.377, 0.523, 6.734], [7.292, 7.122, 6.172], [1.704, 3.716, 6.285], [3.676, 7.601, 5.432], [1.979, 0.696, 6.304], [0.13, 3.276, 12.683], [8.018, 6.627, 13.108], [3.804, 6.419, 7.611], [4.608, 0.813, 9.245], [1.894, 1.648, 16.289], [5.686, 7.05, 12.336], [8.884, 2.026, 6.281], [8.414, 7.812, 9.149], [9.402, 3.874, 8.191], [4.685, 5.792, 8.802], [0.396, 0.261, 6.156], [1.708, 3.711, 10.671], [6.911, 4.74, 11.589], [2.661, 4.949, 5.722], [9.754, 5.168, 9.096], [0.123, 4.007, 5.923], [1.69, 10.304, 12.771], [6.523, 3.308, 12.235], [0.463, 1.491, 17.092], [7.578, 7.127, 10.45], [7.172, 8.71, 6.604], [7.943, 5.45, 16.979], [2.916, 2.558, 17.214], [8.358, 9.813, 6.235], [4.127, 9.036, 6.11], [3.829, 6.07, 6.029], [2.122, 2.226, 5.728], [4.186, 7.066, 11.662], [4.915, 1.167, 10.816], [5.762, 9.239, 5.938], [9.458, 8.728, 9.924], [6.819, 4.41, 16.411], [6.936, 2.596, 15.494], [3.631, 8.602, 12.061], [3.921, 9.46, 23.034], [0.42, 5.579, 24.514], [2.168, 1.624, 24.137], [9.188, 0.476, 16.632], [7.417, 4.216, 23.044], [5.648, 5.519, 20.467], [2.17, 6.876, 24.142], [9.16, 5.626, 22.562], [7.422, 8.024, 24.568], [9.157, 0.376, 22.55], [0.419, 8.022, 24.564], [2.645, 0.281, 15.936], [0.419, 4.213, 23.039], [7.572, 9.548, 20.774], [9.374, 2.31, 19.634], [7.094, 1.482, 20.35], [5.672, 8.346, 22.753], [10.278, 10.135, 15.202], [2.168, 5.625, 22.558], [0.32, 4.972, 20.658], [0.723, 8.479, 18.578], [7.417, 2.771, 24.566], [7.419, 9.462, 23.034], [9.166, 3.1, 22.75], [8.957, 5.843, 20.355], [9.168, 8.346, 22.75], [0.418, 9.461, 23.035], [7.414, 0.329, 24.508], [0.401, 10.064, 20.866], [7.701, 8.441, 18.521], [9.393, 9.969, 18.629], [9.165, 1.626, 24.136], [5.667, 3.1, 22.752], [2.25, 0.284, 20.35], [5.67, 5.628, 22.56], [2.595, 4.842, 18.702], [4.17, 6.713, 20.027], [7.496, 2.99, 19.124], [5.639, 1.225, 15.71], [3.921, 0.326, 24.507], [2.171, 3.097, 22.747], [0.419, 2.769, 24.559], [9.089, 0.511, 20.398], [5.666, 0.377, 22.548], [3.92, 8.021, 24.564], [7.515, 4.374, 20.918], [2.169, 8.346, 22.75], [7.113, 6.852, 20.049], [5.671, 6.875, 24.146], [7.195, 6.885, 17.23], [3.651, 3.086, 19.068], [5.667, 1.622, 24.137], [9.447, 7.37, 19.11], [1.524, 7.515, 20.046], [0.411, 0.329, 24.507], [5.699, 10.484, 20.314], [7.763, 2.008, 17.395], [2.319, 5.804, 20.441], [8.434, 4.843, 18.518], [1.393, 7.538, 17.057], [4.529, 8.65, 15.908], [7.416, 5.579, 24.524], [9.168, 6.877, 24.146], [3.916, 2.769, 24.566], [3.919, 4.213, 23.041], [2.166, 0.374, 22.554], [4.607, 1.233, 19.137], [3.919, 5.579, 24.516], [3.882, 4.276, 20.967], [10.17, 5.858, 13.757], [7.851, 9.452, 16.736], [0.354, 3.943, 17.891], [2.179, 9.896, 18.61], [8.363, 9.873, 12.358], [4.494, 10.49, 17.048], [5.84, 9.296, 18.697], [7.652, 2.083, 12.376], [2.041, 8.656, 14.796], [5.603, 4.029, 19.023], [8.664, 1.713, 14.975], [3.195, 3.503, 13.045], [6.747, 8.511, 14.627], [4.141, 6.766, 17.448], [3.912, 9.778, 20.978], [2.149, 2.19, 19.992], [0.063, 1.164, 13.715]]}, "structure_after_r2SCAN": {"cell_angstrom": [10.5, 10.5, 30.0], "elements": "O O Si O O O O Si O O O Si O O O Si O Si Si O O O O O O O Si O Si Si O O O Si O O Si O Si O Si O O O O Si O O Si O Si O O O O Si O O Si O O Si Si O O Si Si O Si Si O O O Hf O Hf O Hf Hf Hf Hf Hf O O O O O Hf O O O O O O O Hf O Hf O Hf O Hf O O Hf O Hf O Hf O O O Hf O O O O Hf O O O O O Hf O Hf Hf O O O Hf O Hf O O O O Hf O Hf O O O O Ba O Ba O O Eu O O Ba O O Ba Ba Ba O O Eu", "tags": "01110110011110011111010011011001010100000110011000001100011110110000110111122212122222121112121122212221112212111122212212121121121111112222212111111111111111111", "positions_angstrom": [[8.967, 6.445, 8.474], [10.322, 0.128, 11.068], [9.738, 9.108, 11.467], [4.673, 6.829, 10.05], [9.405, 0.626, 8.36], [10.502, 8.058, 12.31], [9.632, 4.792, 10.695], [9.169, 3.607, 6.606], [5.308, 5.463, 5.647], [1.792, 2.37, 14.752], [7.906, 0.718, 10.169], [7.175, 6.313, 11.818], [3.242, 5.995, 12.313], [7.286, 8.563, 8.238], [1.901, 3.538, 7.887], [0.092, 3.509, 11.126], [5.93, 0.103, 11.592], [2.082, 4.396, 9.238], [9.483, 0.925, 9.894], [2.658, 9.664, 10.002], [4.008, 9.13, 7.727], [3.691, 4.607, 9.363], [6.119, 5.39, 8.079], [0.86, 5.498, 9.148], [5.436, 2.65, 11.154], [6.044, 3.369, 13.7], [3.455, 10.267, 8.723], [9.629, 5.334, 15.993], [2.844, 9.892, 11.621], [6.698, 5.622, 6.528], [3.082, 10.198, 5.565], [10.02, 2.38, 10.165], [2.336, 0.606, 7.899], [7.484, 0.493, 11.693], [7.866, 4.524, 6.18], [3.566, 0.905, 11.642], [9.377, 0.523, 6.734], [7.292, 7.122, 6.172], [1.704, 3.716, 6.285], [3.676, 7.601, 5.432], [1.979, 0.696, 6.304], [0.159, 3.283, 12.683], [8.116, 6.535, 13.072], [3.804, 6.419, 7.611], [4.608, 0.813, 9.245], [2.162, 1.535, 16.124], [5.742, 6.938, 12.346], [8.884, 2.026, 6.281], [8.414, 7.812, 9.149], [9.402, 3.874, 8.191], [4.685, 5.792, 8.802], [0.396, 0.261, 6.156], [1.675, 3.642, 10.629], [6.971, 4.679, 11.524], [2.661, 4.949, 5.722], [9.754, 5.168, 9.096], [0.123, 4.007, 5.923], [1.735, 10.142, 12.71], [6.599, 3.256, 12.204], [0.715, 1.384, 16.893], [7.602, 7.13, 10.457], [7.172, 8.71, 6.604], [8.273, 5.349, 16.842], [3.222, 2.367, 17.083], [8.358, 9.813, 6.235], [4.127, 9.036, 6.11], [3.829, 6.07, 6.029], [2.122, 2.226, 5.728], [4.258, 7.037, 11.659], [4.928, 1.143, 10.816], [5.762, 9.239, 5.938], [9.494, 8.73, 9.862], [7.134, 4.351, 16.236], [7.15, 2.473, 15.409], [3.767, 8.588, 12.003], [4.294, 9.36, 22.837], [0.793, 5.478, 24.317], [2.541, 1.523, 23.94], [9.412, 0.358, 16.537], [7.79, 4.116, 22.847], [6.006, 5.399, 20.287], [2.543, 6.775, 23.945], [9.532, 5.526, 22.365], [7.794, 7.923, 24.372], [9.53, 0.275, 22.354], [0.792, 7.921, 24.368], [2.859, 0.166, 15.689], [0.792, 4.112, 22.842], [7.943, 9.433, 20.599], [9.715, 2.199, 19.461], [7.454, 1.341, 20.16], [6.045, 8.245, 22.556], [10.431, 9.967, 15.116], [2.541, 5.525, 22.362], [0.686, 4.874, 20.455], [1.067, 8.395, 18.478], [7.79, 2.67, 24.37], [7.792, 9.362, 22.837], [9.539, 2.999, 22.553], [9.324, 5.736, 20.188], [9.541, 8.245, 22.553], [0.791, 9.36, 22.838], [7.787, 0.228, 24.311], [0.781, 9.966, 20.664], [8.025, 8.334, 18.447], [9.731, 9.861, 18.477], [9.538, 1.525, 23.939], [6.04, 2.999, 22.556], [2.641, 0.211, 20.183], [6.044, 5.527, 22.363], [2.947, 4.714, 18.51], [4.534, 6.556, 19.784], [7.838, 2.886, 19.007], [5.853, 1.122, 15.643], [4.294, 0.226, 24.31], [2.544, 2.996, 22.55], [0.792, 2.669, 24.362], [9.45, 0.406, 20.229], [6.039, 0.276, 22.352], [4.293, 7.92, 24.367], [7.868, 4.261, 20.741], [2.542, 8.246, 22.553], [7.477, 6.729, 19.917], [6.044, 6.774, 23.95], [7.548, 6.788, 17.127], [3.982, 2.972, 18.919], [6.04, 1.521, 23.94], [9.803, 7.288, 19.003], [1.899, 7.409, 19.901], [0.784, 0.228, 24.31], [6.044, 10.361, 20.171], [8.027, 1.939, 17.26], [2.683, 5.695, 20.246], [8.766, 4.735, 18.369], [1.701, 7.418, 16.979], [4.743, 8.461, 15.784], [7.789, 5.479, 24.327], [9.541, 6.776, 23.949], [4.289, 2.668, 24.369], [4.292, 4.112, 22.844], [2.539, 0.273, 22.357], [4.885, 1.114, 19.082], [4.292, 5.478, 24.319], [4.242, 4.163, 20.778], [10.334, 5.823, 13.63], [8.063, 9.379, 16.687], [0.682, 3.799, 17.784], [2.517, 9.834, 18.434], [8.356, 9.746, 12.297], [4.661, 10.318, 16.976], [6.155, 9.149, 18.604], [7.696, 2.001, 12.312], [2.227, 8.494, 14.706], [5.95, 3.907, 18.846], [8.808, 1.546, 14.854], [3.303, 3.485, 12.978], [6.992, 8.445, 14.594], [4.583, 6.473, 17.204], [4.265, 9.644, 20.805], [2.472, 2.115, 19.834], [0.219, 1.088, 13.64]]}, "run_times": ["melt and quench of 2 cells with the learned potential PET-MAD, 64 runs (161 atoms): 1,944 to 5,264 s each on 4 vCPUs (AMD EPYC, Intel Xeon).", "r²SCAN relaxation in VASP, 128 runs (161 atoms): 1,142 to 6,429 s each on 16 vCPUs (AMD EPYC, Intel Xeon).", "HSE06 single point in VASP, 4 runs (161 atoms): 1,401 to 2,580 s each on 16 vCPUs (AMD EPYC)."]}